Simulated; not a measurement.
{"formula": "Li2RhH4", "space_group": "I4/mmm", "property": "electric field gradients and quadrupole couplings", "method": {"name": "r²SCAN", "program": "dft", "known_error": "In our tests on 74 crystals, 83 quadrupole couplings of various elements lay typically 10% from the measured ones, and within 25% four times in five, though small ones can be far off."}, "notes": ["The gradients are for atoms at rest. Vzz is the tensor's principal value of largest size. A coupling is the size of eQVzz/h, for the isotope's tabulated quadrupole moment Q (Stone, IAEA, INDC(NDS)-0833, 2021). A site's number counts its element's sites in the structure's order.", "Our tests had no ²H."], "caution": "Some of these results are doubtful; see the notes after them.", "structure": {"cell": {"a": 3.437, "c": 9.903}, "sites": [["Li", "4e", 0, 0, 0.3606], ["Rh", "2a", 0, 0, 0], ["H", "4c", 0, 0.5, 0], ["H", "4e", 0, 0, 0.1681]], "relaxed_in": "r²SCAN", "starting_structure": "a calculated one from the Alexandria database"}, "values": {"sites": {"Li": {"Vzz_1e21_V_per_m2": 0.03}, "Rh": {"Vzz_1e21_V_per_m2": -5.47, "asymmetry": 0.0}, "H1": {"Vzz_1e21_V_per_m2": 1.32, "asymmetry": 0.11, "isotope": "2H", "quadrupole_coupling_size_MHz": 0.091, "highest_NQR_line_MHz": 0.071}, "H2": {"Vzz_1e21_V_per_m2": 1.25, "asymmetry": 0.0, "isotope": "2H", "quadrupole_coupling_size_MHz": 0.087, "highest_NQR_line_MHz": 0.065}}}, "ground_state": {"method": "r²SCAN", "program": "dft", "energy_above_hull_meV_per_atom": 0, "magnetic_order": "none"}, "notes_on_the_results": {"notes": ["At Rh, H1 and H2, a coarser mesh of k-points may change the gradient by up to a quarter, or by 0.04 × 10²¹ V/m² where it is small.", "At Li the asymmetry comes out as 0.00, with Vzz along c (towards a neighbouring H), and 7Li's coupling and highest NQR line as 0.034 and 0.017 MHz. Only Vzz is given as a value, and it shows only that the gradient is near zero, since in a metal so small a one may be mostly the k-mesh's noise."]}, "run_times": {"this_property": ["r²SCAN single point with electric field gradients (7 atoms, 6,912 k-points): 20 s on 16 vCPUs (Intel Xeon).", "r²SCAN single point with electric field gradients (7 atoms, 3,200 k-points): 4 s on 4 vCPUs (AMD EPYC).", "Together these used 5.6 vCPU-minutes."]}}